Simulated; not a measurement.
{"formula": "MnGa2SbO8", "space_group": "Cmmm", "property": "relaxed structure and formation energy", "method": {"name": "r²SCAN+U (U = 1.7 eV on Mn)", "program": "dft", "known_error": "On oxides and halides with a U in our tests, it missed measured formation enthalpies by 0.03 eV per atom and volumes by 1% on average. Its competing phases and elements may have used any of our builds. Put on one zero, their energies agreed within 0.13 meV per atom in nine of ten, but about one magnetic run in fifty ended in another state."}, "notes": ["A learned potential took the relaxation's first steps, and DFT finished it. No distortion of lower symmetry was looked for, except any that an order of spins or orbitals brings, so the crystal may be unstable against one.", "The values with spin–orbit coupling rest on a further run, with no atom moved and the spins started along c. All the others leave it out.", "The hull is built from a list of measured and predicted phases of these elements, in the same method. Most of those were relaxed by a learned potential and then loosely by DFT, which in a few left the potential's cell as it was.", "The energies of the metals with a U, and of O₂, F₂ and Cl₂, each have a shift that is fitted to measured formation enthalpies.", "The states at the Fermi level are averaged over about 0.1 eV.", "A label such as O1 counts that element's sites, in the structure's order.", "Our list of phases has no other structure of this formula, so none was compared.", "r²SCAN+U can choose the wrong magnetic order, or give one to a crystal that really has none."], "caution": "Some of these results are doubtful; see the notes after them.", "structure": {"cell": {"a": 6.35, "b": 6.465, "c": 5.993}, "sites": [["Mn", "2a", 0, 0, 0], ["Ga", "4l", 0, 0.5, 0.2489], ["Sb", "2d", 0, 0, 0.5], ["O", "4g", 0.2963, 0, 0], ["O", "4h", 0.3068, 0, 0.5], ["O", "8n", 0, 0.1932, 0.2391]], "relaxed_in": "r²SCAN+U (U = 1.7 eV on Mn)", "before_relaxation": {"source": "a calculated one from the Alexandria database", "space_group": "Cmmm", "cell": {"a": 6.44, "b": 6.598, "c": 6.075}, "sites": [["Mn", "2a", 0, 0, 0], ["Ga", "4l", 0, 0.5, 0.2476], ["Sb", "2d", 0, 0, 0.5], ["O", "4g", 0.2993, 0, 0], ["O", "4h", 0.308, 0, 0.5], ["O", "8n", 0, 0.1922, 0.2409]]}}, "values": {"formation_energy_eV_per_atom": -1.773, "energy_above_hull_meV_per_atom": 88, "band_gap_eV": 0.0, "states_at_fermi_level_per_eV_per_atom": 0.19, "unenhanced_sommerfeld_coefficient_mJ_per_K2_per_mol_of_atoms": 0.46, "density_g_per_cm3": 5.99, "volume_Å3_per_atom": 10.25, "magnetic_order": "ferromagnetic", "kind_of_order_is_decided_in_this_method": false, "net_moment_μB_per_formula_unit": 2.0, "formation_energy_with_spin_orbit_eV_per_atom": -1.769, "band_gap_with_spin_orbit_eV": 0.0, "states_at_fermi_level_with_spin_orbit_per_eV_per_atom": 0.19, "dimensions_of_bonding": 3, "is_polar": false, "nearest_neighbours_Å": {"Mn–O": 1.88, "Ga–O": 1.94, "Sb–O": 1.95}, "neighbours": {"Mn": "6 O (2 at 1.88 and 4 at 1.90 Å) [MnO₆ octahedron, angles 82 to 98°]", "Ga": "6 O (2 at 1.94, 2 at 1.97 and 2 at 1.98 Å) [GaO₆ octahedron, angles 78 to 100°]", "Sb": "6 O (2 at 1.95 and 4 at 2.00 Å) [SbO₆ octahedron, angles 77 to 103°]", "O1": "1 Mn at 1.88 Å and 2 Ga at 1.97 Å", "O2": "2 Ga at 1.94 Å and 1 Sb at 1.95 Å", "O3": "1 Mn at 1.90 Å, 1 Ga at 1.98 Å and 1 Sb at 2.00 Å"}, "shortest_distances_of_other_pairs_Å": {"Ga–Ga": 2.98, "Mn–Sb": 3.0, "Mn–Ga": 3.51, "Ga–Sb": 3.51}, "lowest_mixture_of_other_formulas": [{"formula": "GaSbO4", "space_group": "I4_1md", "share_of_atoms": 0.5, "formation_energy_eV_per_atom": -1.896, "structure_is_from": "OQMD"}, {"formula": "MnO2", "space_group": "P4_2/mnm", "share_of_atoms": 0.25, "formation_energy_eV_per_atom": -1.836, "structure_is_from": "the Materials Project"}, {"formula": "Ga2O3", "space_group": "C2/m", "share_of_atoms": 0.208, "formation_energy_eV_per_atom": -2.176, "structure_is_from": "the Materials Project"}, {"formula": "O2", "share_of_atoms": 0.042}], "energy_above_that_mixture_meV_per_atom": 88}, "notes_on_the_results": {"notes": ["Through its 6 O, Mn shares edges with 2 Sb, and corners with 8 Ga. Through its 6 O, Ga shares edges with 2 Ga, and corners with 4 Mn and 4 Sb. Through its 6 O, Sb shares edges with 2 Mn, and corners with 8 Ga.", "The formation energy is relative to Mn's fitted energy, α-Ga, rhombohedral Sb and O₂'s fitted energy.", "The magnetic order is undecided, since the lowest states are too close to rank with confidence.", "Occupations of the d shells' natural orbitals, out of 1 for each spin, with U = 1.7 eV on Mn: Mn, majority 0.99 × 2, 0.94, 0.50, 0.49 and minority 0.33, 0.32, 0.14 × 2, 0.07.", "The electrons with a U may settle in several states, and this is the lowest that a search found in this cell.", "It has no gap, as the valence and conduction bands overlap, by at least 0.21 eV.", "With spin–orbit coupling it has no gap, as the valence and conduction bands, of both spins together, overlap by at least 0.22 eV. Without it there is none, as they overlap by at least 0.21 eV. The two overlaps come from different k-points, so a change in them needn't all be the coupling's.", "The crystal comes out as a metal with its U, which suits insulators: a U favours moments, and an order of charges or orbitals that would open a gap can be missed."]}, "run_times": {"relaxation_and_ground_state": ["The learned potential PET-OMat, first guess at the structure, which DFT may not use (12 atoms): 8 s on 4 vCPUs (AMD EPYC).", "r²SCAN+U single point, 20 runs: from 7 s (12 atoms, 36 k-points, spin-polarised, light settings) to 22 s (12 atoms, 256 k-points, spin-polarised, light settings) on 4 vCPUs (AMD EPYC), summing to 5.0 min.", "r²SCAN+U single point, 11 runs (spin-polarised): from 8 s (24 atoms, 96 k-points, light settings) to 36 s (24 atoms, 384 k-points) on 16 vCPUs (AMD EPYC), summing to 3.1 min.", "r²SCAN+U search for the lowest filling of the orbitals, 2 runs (12 atoms, 32 k-points, spin-polarised, light settings): 10 to 13 s each on 4 vCPUs (AMD EPYC).", "r²SCAN+U relaxation (12 atoms, 300 k-points, spin-polarised, 6 steps): 16 s on 16 vCPUs (AMD EPYC).", "r²SCAN+U single point with band energies, 4 runs (12 atoms, 768 k-points, spin-polarised): from 15 s (bands at 21 k-points) to 61 s (bands at 959 k-points) on 16 vCPUs (AMD EPYC), summing to 2.2 min.", "r²SCAN+U single point with density of states (12 atoms, 245 k-points, 1,960-point k-mesh for the density of states, spin-polarised): 13 s on 16 vCPUs (AMD EPYC).", "r²SCAN+U+SOC single point with density of states (12 atoms, 245 k-points, 1,960-point k-mesh for the density of states): 2.6 min on 16 vCPUs (AMD EPYC).", "r²SCAN+U+SOC single point with band energies (12 atoms, 245 k-points, bands at 18 k-points): 58 s on 16 vCPUs (AMD EPYC).", "Together these used 2.9 vCPU-hours."]}}